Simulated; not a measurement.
{"formula": "Ca3GaN3", "space_group": "Cmcm", "property": "electric field gradients and quadrupole couplings", "method": {"name": "r²SCAN", "program": "dft", "known_error": "In our tests on 74 crystals, 83 quadrupole couplings of various elements lay typically 10% from the measured ones, and within 25% four times in five, though small ones can be far off."}, "notes": ["The gradients are for atoms at rest. Vzz is the tensor's principal value of largest size. A coupling is the size of eQVzz/h, for the isotope's tabulated quadrupole moment Q (Stone, IAEA, INDC(NDS)-0833, 2021). A site's number counts its element's sites in the structure's order."], "caution": "Some of these results are doubtful; see the notes after them.", "structure": {"cell": {"a": 8.591, "b": 10.333, "c": 5}, "sites": [["Ca", "4c", 0, 0.1031, 0.25], ["Ca", "8g", 0.2305, 0.381, 0.25], ["Ga", "4c", 0, 0.6916, 0.25], ["N", "4c", 0, 0.8807, 0.25], ["N", "8g", 0.2047, 0.627, 0.25]], "relaxed_in": "r²SCAN", "starting_structure": "a calculated one from the Open Quantum Materials Database"}, "values": {"sites": {"Ca1": {"Vzz_1e21_V_per_m2": 3.61, "asymmetry": 0.82, "isotope": "43Ca", "quadrupole_coupling_size_MHz": 3.56, "highest_NQR_line_MHz": 0.708}, "Ca2": {"Vzz_1e21_V_per_m2": 4.08, "asymmetry": 0.51, "isotope": "43Ca", "quadrupole_coupling_size_MHz": 4.02, "highest_NQR_line_MHz": 0.839}, "Ga": {"Vzz_1e21_V_per_m2": 19.0, "asymmetry": 0.51, "Vzz_axis": "along c", "isotope": "69Ga", "quadrupole_coupling_size_MHz": 78.4, "highest_NQR_line_MHz": 40.8}, "N1": {"Vzz_1e21_V_per_m2": -3.59, "asymmetry": 0.61, "isotope": "14N", "quadrupole_coupling_size_MHz": 1.78, "highest_NQR_line_MHz": 1.6}, "N2": {"Vzz_1e21_V_per_m2": 3.87, "asymmetry": 0.73, "isotope": "14N", "quadrupole_coupling_size_MHz": 1.91, "highest_NQR_line_MHz": 1.78}}}, "ground_state": {"method": "r²SCAN", "program": "dft", "energy_above_hull_meV_per_atom": 41, "magnetic_order": "none"}, "notes_on_the_results": {"notes": ["By Löwdin's projections, Ga's p orbital along the axis of Vzz holds 0.60 electrons, and the two across it 0.58 each on average. These counts move charge from anions to cations, so they compare only between sites with like neighbours, and to about 0.03 electron. In our tests an imbalance of under 0.2 electron followed the gradient poorly.", "Where the asymmetry is near 1, Vzz's sign and axis say little.", "The remaining notes are on the crystal's structure and ground state.", "The crystal lies 41 meV per atom above another structure of this formula, one from the Materials Project in space group P6_3/m.", "At its size, the gap in r²SCAN is typically 20 to 40% too narrow, by our tests, and can be under half the real one."]}, "run_times": {"this_property": ["r²SCAN single point with electric field gradients (14 atoms, 192 k-points): 14 s on 4 vCPUs (AMD EPYC).", "r²SCAN single point (14 atoms, 192 k-points): 20 s on 4 vCPUs (AMD EPYC).", "Together these used 2.3 vCPU-minutes."]}}